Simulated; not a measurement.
{"material": "monolayer PtSe₂ on Ga(010)", "family": "contacts to monolayer semiconductors", "design": {"channel": "PtSe2", "contact": "Ga", "face": null}, "system": "monolayer PtSe₂ on Ga(010)", "channel": "PtSe₂", "contact": "Ga", "contact_structure": "α-gallium", "contact_face": "(010)", "method": "One unstrained sheet on a slab of the contact, relaxed in r²SCAN+rVV10 by our DFT code, with 0.1 eV of Gaussian smearing, from a structure that the learned potential PET-MAD had chosen and relaxed. The free sheet's HSE06 band edges, with spin–orbit shifts from r²SCAN in VASP, are placed by the electrostatic potential at the sheet's innermost atoms. The values are the cells' weighted mean.", "check_against_measurements": {"summary": "Against published spectra of 18 monolayers on clean conductors (such as those of Bruix et al.), hole barriers were 0.20 eV off (root mean square, and 0.64 at worst), and the change from one channel to another 0.13 eV off, while three monolayer transistors' electron barriers (Xing et al. and Liu et al.) were 0.16 to 0.63 eV under the calculated ones. The change from one contact to another is much less sure: in those spectra it was 0.23 eV off, no better than predicting no change (0.20), and in devices, mostly of thicker flakes that were calculated as one sheet, it was 0.34 eV off against 0.42, a gain that rests on one laboratory's series, with only 5 of 14 large calculated changes measured at half their size or more. One more measured contact gave no result, as its relaxation didn't settle. A later comparison, with one spectrum each of MoSSe, WSSe, PtTe₂, phosphorene, arsenene and PbI₂ (such as that of Sakano et al.), was worse: their hole barriers were 0.38 eV off (0.73 for phosphorene), and a change of channel 0.41 eV, against 0.73 for predicting none. Beyond those, only the dichalcogenides of Mo and W, PtSe₂, InSe and GaSe were compared. The other properties, the metallic compounds and most of the other contacts weren't.", "properties": {"electron barrier": {"bar": "missed, with an error of 0.23 eV in a change of contact in spectra, against 0.20 for predicting no change, though it met the bar in devices and, over all the spectra, for a change of channel", "least_change_taken_as_resolved": "0.45 eV"}, "hole barrier": {"bar": "missed, with an error of 0.23 eV in a change of contact in spectra, against 0.20 for predicting no change, though it met the bar in devices and, over all the spectra, for a change of channel", "least_change_taken_as_resolved": "0.45 eV"}}, "failed": {"a barrier's change between two contacts, against spectra": "an error in a change of 0.23 eV, against a bar of 0.40 and 0.20 for predicting no change, though it beat that against devices"}}, "limits": "This is an ideal, clean and static contact to an undoped sheet, unlike a metal that is evaporated straight onto one. The free sheet's edges are moved rigidly, which leaves out the contact's screening of the gap and the mixing of their states. Barriers read from transistors can be far lower. Only Fe, Co and Ni have spin, and no charge density wave is looked for. The sheet can shift one thin slab's work function by up to about 0.3 eV.", "caution": "Some of these results are doubtful; see the notes after them.", "definitions": "The electron barrier is the sheet's conduction edge less the Fermi level, and the hole barrier the Fermi level less its valence edge. The spacing is between the two facing planes of atoms. The work of separation parts the two without letting either relax.", "free_sheet": {"lattice_A": [3.684, 3.684], "ionisation_energy_eV": 5.874, "electron_affinity_eV": 4.133}, "values": {"electron_barrier_eV": 0.881, "hole_barrier_eV": 0.861, "work_function_of_slab_underside_eV": 4.865, "vacuum_level_change_on_adding_sheet_eV": -0.02, "rigid_work_of_separation_J_per_m2": 0.878, "spacing_between_outer_planes_A": 2.378}, "cells": [{"contact_thickness": "6 planes", "contact_strains": [0.0097, -0.0305], "area_A2": 58.78, "weight": 0.5, "values": {"electron_barrier_eV": 0.873, "hole_barrier_eV": 0.868, "work_function_of_slab_underside_eV": 4.833, "vacuum_level_change_on_adding_sheet_eV": 0.004, "rigid_work_of_separation_J_per_m2": 0.87, "spacing_between_outer_planes_A": 2.383}, "largest_force_eV_per_A": 0.029, "structure_from_learned_potential": {"cell_A": [[0.0, 6.382, 0.0], [-9.211, -3.191, 0.0], [0.0, 0.0, 28.455]], "symbols": ["Pt", "Se", "Se", "Pt", "Se", "Se", "Pt", "Se", "Se", "Pt", "Se", "Se", "Pt", "Se", "Se", "Ga", "Ga", "Ga", "Ga", "Ga", "Ga", "Ga", "Ga", "Ga", "Ga", "Ga", "Ga", "Ga", "Ga", "Ga", "Ga", "Ga", "Ga", "Ga", "Ga", "Ga", "Ga", "Ga", "Ga", "Ga", "Ga", "Ga", "Ga", "Ga", "Ga", "Ga", "Ga", "Ga", "Ga", "Ga", "Ga"], "positions_A": [[-7.402, 5.339, 20.102], [-7.384, 7.447, 21.455], [-5.605, 6.418, 18.767], [-3.711, 5.346, 20.066], [-3.689, 7.461, 21.411], [-1.883, 6.428, 18.653], [-5.567, 8.535, 20.085], [-5.559, 10.636, 21.447], [-3.717, 9.622, 18.74], [-0.053, 5.344, 20.101], [-0.076, 7.469, 21.417], [1.826, 6.426, 18.76], [-1.884, 8.539, 20.043], [-1.903, 10.642, 21.42], [-0.042, 9.634, 18.749], [-3.087, 3.21, 16.279], [-0.137, 0.102, 16.448], [-6.053, -0.008, 16.247], [-0.543, 3.827, 16.298], [-6.713, 3.764, 16.286], [-3.46, 0.561, 16.421], [-4.551, -1.557, 14.865], [-1.521, 1.664, 14.853], [-7.705, 1.657, 14.919], [-2.047, 5.42, 14.807], [-8.201, -0.996, 14.876], [-5.11, 2.166, 14.888], [-1.535, 4.786, 12.481], [-7.676, -1.595, 12.481], [-4.606, 1.595, 12.481], [-8.198, 2.138, 12.481], [-5.128, -1.052, 12.481], [-2.058, 2.138, 12.481], [-3.07, 0.0, 11.003], [0.0, 3.191, 11.003], [-6.141, 3.191, 11.003], [-0.522, 0.543, 11.003], [-6.663, 0.543, 11.003], [-3.593, 3.734, 11.003], [-9.211, -3.191, 8.585], [-6.141, 0.0, 8.585], [-3.07, 3.191, 8.585], [-6.663, 3.734, 8.585], [-3.593, 0.543, 8.585], [-0.522, 3.734, 8.585], [-1.535, 1.595, 7.0], [-7.676, 1.595, 7.0], [-4.606, -1.595, 7.0], [-8.198, -1.052, 7.0], [-5.128, 2.138, 7.0], [-2.058, 5.329, 7.0]]}, "structure_after_dft": {"cell_A": [[0.0, 6.382, 0.0], [-9.211, -3.191, 0.0], [0.0, 0.0, 28.455]], "symbols": ["Pt", "Se", "Se", "Pt", "Se", "Se", "Pt", "Se", "Se", "Pt", "Se", "Se", "Pt", "Se", "Se", "Ga", "Ga", "Ga", "Ga", "Ga", "Ga", "Ga", "Ga", "Ga", "Ga", "Ga", "Ga", "Ga", "Ga", "Ga", "Ga", "Ga", "Ga", "Ga", "Ga", "Ga", "Ga", "Ga", "Ga", "Ga", "Ga", "Ga", "Ga", "Ga", "Ga", "Ga", "Ga", "Ga", "Ga", "Ga", "Ga"], "positions_A": [[-7.433, 5.303, 20.079], [-7.397, 7.392, 21.448], [-5.618, 6.38, 18.744], [-3.755, 5.317, 20.051], [-3.712, 7.436, 21.373], [-1.906, 6.396, 18.642], [-5.6, 8.49, 20.073], [-5.608, 10.586, 21.422], [-3.773, 9.594, 18.689], [-0.084, 5.313, 20.125], [-0.123, 7.456, 21.383], [1.775, 6.39, 18.735], [-1.928, 8.528, 19.999], [-1.967, 10.626, 21.39], [-0.064, 9.622, 18.731], [-3.002, 3.192, 16.242], [-0.086, 0.085, 16.529], [-6.03, -0.008, 16.192], [-0.508, 3.836, 16.256], [-6.647, 3.783, 16.273], [-3.462, 0.567, 16.46], [-4.502, -1.589, 14.864], [-1.485, 1.589, 14.855], [-7.682, 1.682, 14.935], [-2.042, 5.431, 14.831], [-8.196, -1.003, 14.916], [-5.07, 2.151, 14.92], [-1.535, 4.786, 12.499], [-7.676, -1.595, 12.499], [-4.606, 1.595, 12.499], [-8.198, 2.138, 12.499], [-5.128, -1.052, 12.499], [-2.058, 2.138, 12.499], [-3.07, 0.0, 11.023], [0.0, 3.191, 11.023], [-6.141, 3.191, 11.023], [-0.522, 0.543, 11.023], [-6.663, 0.543, 11.023], [-3.593, 3.734, 11.023], [-9.211, -3.191, 8.61], [-6.141, 0.0, 8.61], [-3.07, 3.191, 8.61], [-6.663, 3.734, 8.61], [-3.593, 0.543, 8.61], [-0.522, 3.734, 8.61], [-1.535, 1.595, 6.998], [-7.676, 1.595, 6.998], [-4.606, -1.595, 6.998], [-8.198, -1.052, 6.998], [-5.128, 2.138, 6.998], [-2.058, 5.329, 6.998]]}}, {"contact_thickness": "8 planes", "contact_strains": [0.0097, -0.0305], "area_A2": 58.78, "weight": 0.5, "values": {"electron_barrier_eV": 0.888, "hole_barrier_eV": 0.853, "work_function_of_slab_underside_eV": 4.897, "vacuum_level_change_on_adding_sheet_eV": -0.043, "rigid_work_of_separation_J_per_m2": 0.885, "spacing_between_outer_planes_A": 2.373}, "largest_force_eV_per_A": 0.035, "structure_from_learned_potential": {"cell_A": [[0.0, 6.382, 0.0], [-9.211, -3.191, 0.0], [0.0, 0.0, 32.256]], "symbols": ["Pt", "Se", "Se", "Pt", "Se", "Se", "Pt", "Se", "Se", "Pt", "Se", "Se", "Pt", "Se", "Se", "Ga", "Ga", "Ga", "Ga", "Ga", "Ga", "Ga", "Ga", "Ga", "Ga", "Ga", "Ga", "Ga", "Ga", "Ga", "Ga", "Ga", "Ga", "Ga", "Ga", "Ga", "Ga", "Ga", "Ga", "Ga", "Ga", "Ga", "Ga", "Ga", "Ga", "Ga", "Ga", "Ga", "Ga", "Ga", "Ga", "Ga", "Ga", "Ga", "Ga", "Ga", "Ga", "Ga", "Ga", "Ga", "Ga", "Ga", "Ga"], "positions_A": [[-12.85, 2.149, 23.871], [-12.825, 4.267, 25.211], [-11.018, 3.231, 22.451], [-9.19, 2.148, 23.893], [-9.214, 4.27, 25.216], [-7.306, 3.232, 22.566], [-11.018, 5.342, 23.842], [-11.032, 7.447, 25.216], [-9.18, 6.435, 22.54], [-5.491, 2.148, 23.888], [-5.484, 4.246, 25.256], [-3.645, 3.234, 22.547], [-7.326, 5.333, 23.908], [-7.313, 7.444, 25.254], [-5.532, 6.412, 22.568], [-3.089, 3.189, 20.075], [-0.139, 0.092, 20.237], [-6.052, -0.022, 20.051], [-0.546, 3.816, 20.102], [-6.731, 3.755, 20.081], [-3.456, 0.543, 20.233], [-4.555, -1.571, 18.674], [-1.522, 1.657, 18.657], [-7.708, 1.643, 18.721], [-2.05, 5.408, 18.618], [-8.207, -0.997, 18.677], [-5.118, 2.146, 18.701], [-1.535, 4.786, 16.294], [-7.676, -1.595, 16.294], [-4.606, 1.595, 16.294], [-8.198, 2.138, 16.294], [-5.128, -1.052, 16.294], [-2.058, 2.138, 16.294], [-3.07, 0.0, 14.849], [0.0, 3.191, 14.849], [-6.141, 3.191, 14.849], [-0.522, 0.543, 14.849], [-6.663, 0.543, 14.849], [-3.593, 3.734, 14.849], [-9.211, -3.191, 12.477], [-6.141, 0.0, 12.477], [-3.07, 3.191, 12.477], [-6.663, 3.734, 12.477], [-3.593, 0.543, 12.477], [-0.522, 3.734, 12.477], [-1.535, 1.595, 11.002], [-7.676, 1.595, 11.002], [-4.606, -1.595, 11.002], [-8.198, -1.052, 11.002], [-5.128, 2.138, 11.002], [-2.058, 5.329, 11.002], [-7.676, -1.595, 8.587], [-4.606, 1.595, 8.587], [-1.535, 4.786, 8.587], [-5.128, -1.052, 8.587], [-2.058, 2.138, 8.587], [-8.198, 2.138, 8.587], [-9.211, 0.0, 7.0], [-6.141, 3.191, 7.0], [-3.07, 0.0, 7.0], [-6.663, 0.543, 7.0], [-3.593, 3.734, 7.0], [-0.522, 0.543, 7.0]]}, "structure_after_dft": {"cell_A": [[0.0, 6.382, 0.0], [-9.211, -3.191, 0.0], [0.0, 0.0, 32.256]], "symbols": ["Pt", "Se", "Se", "Pt", "Se", "Se", "Pt", "Se", "Se", "Pt", "Se", "Se", "Pt", "Se", "Se", "Ga", "Ga", "Ga", "Ga", "Ga", "Ga", "Ga", "Ga", "Ga", "Ga", "Ga", "Ga", "Ga", "Ga", "Ga", "Ga", "Ga", "Ga", "Ga", "Ga", "Ga", "Ga", "Ga", "Ga", "Ga", "Ga", "Ga", "Ga", "Ga", "Ga", "Ga", "Ga", "Ga", "Ga", "Ga", "Ga", "Ga", "Ga", "Ga", "Ga", "Ga", "Ga", "Ga", "Ga", "Ga", "Ga", "Ga", "Ga"], "positions_A": [[-12.895, 2.119, 23.849], [-12.85, 4.243, 25.16], [-11.053, 3.2, 22.43], [-9.217, 2.118, 23.894], [-9.257, 4.258, 25.163], [-7.357, 3.199, 22.513], [-11.061, 5.332, 23.782], [-11.081, 7.436, 25.172], [-9.202, 6.424, 22.504], [-5.528, 2.104, 23.848], [-5.544, 4.197, 25.213], [-3.697, 3.214, 22.487], [-7.356, 5.299, 23.857], [-7.316, 7.387, 25.226], [-5.542, 6.374, 22.523], [-3.005, 3.175, 20.022], [-0.073, 0.074, 20.318], [-6.04, -0.021, 19.994], [-0.506, 3.837, 20.049], [-6.664, 3.783, 20.039], [-3.459, 0.562, 20.29], [-4.514, -1.597, 18.68], [-1.489, 1.565, 18.667], [-7.684, 1.666, 18.729], [-2.052, 5.418, 18.647], [-8.216, -1.006, 18.714], [-5.077, 2.125, 18.737], [-1.535, 4.786, 16.325], [-7.676, -1.595, 16.325], [-4.606, 1.595, 16.325], [-8.198, 2.138, 16.325], [-5.128, -1.052, 16.325], [-2.058, 2.138, 16.325], [-3.07, 0.0, 14.871], [0.0, 3.191, 14.871], [-6.141, 3.191, 14.871], [-0.522, 0.543, 14.871], [-6.663, 0.543, 14.871], [-3.593, 3.734, 14.871], [-9.211, -3.191, 12.492], [-6.141, 0.0, 12.492], [-3.07, 3.191, 12.492], [-6.663, 3.734, 12.492], [-3.593, 0.543, 12.492], [-0.522, 3.734, 12.492], [-1.535, 1.595, 11.015], [-7.676, 1.595, 11.015], [-4.606, -1.595, 11.015], [-8.198, -1.052, 11.015], [-5.128, 2.138, 11.015], [-2.058, 5.329, 11.015], [-7.676, -1.595, 8.609], [-4.606, 1.595, 8.609], [-1.535, 4.786, 8.609], [-5.128, -1.052, 8.609], [-2.058, 2.138, 8.609], [-8.198, 2.138, 8.609], [-9.211, 0.0, 7.007], [-6.141, 3.191, 7.007], [-3.07, 0.0, 7.007], [-6.663, 0.543, 7.007], [-3.593, 3.734, 7.007], [-0.522, 0.543, 7.007]]}}], "notes_on_the_results": {"known_limit": "For monolayer PtSe₂ on Ga(010), the barriers depend on where in the sheet its HSE06 edges are lined up. If r²SCAN+rVV10's potential is read at the face that is away from the contact, in place of the innermost atoms, the electron barrier is about 0.26 eV lower, and the hole barrier as much higher, which is 15% of the sheet's gap. Which reading is the better is untested here, so that is an uncertainty, and not a correction. Both come from the same runs of our DFT code, and differ because the contact doesn't shift the potential evenly through the sheet.", "notes": ["some of the sheet's atoms lie about a bond's length from the contact's, so mixed states may lie in its gap"]}, "run_times": ["starting structure from the learned potential PET-MAD, 2 runs (51 to 63 atoms): 38 to 44 s each on 16 vCPUs (AMD EPYC, Intel Xeon).", "r²SCAN+rVV10 relaxation in our DFT code, 2 runs (51 to 63 atoms): 125 to 308 s each on 16 vCPUs (AMD EPYC, Intel Xeon).", "r²SCAN+rVV10 single point in our DFT code, 2 runs (51 to 63 atoms): 178 to 245 s each on 16 vCPUs (AMD EPYC, Intel Xeon).", "r²SCAN+rVV10 single points on the whole and its two parts in our DFT code, 2 runs (51 to 63 atoms): 90 to 210 s each on 16 vCPUs (AMD EPYC)."]}